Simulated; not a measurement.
{"formula": "La5Bi", "space_group": "Cmmm", "property": "electric field gradients and quadrupole couplings", "method": {"name": "r²SCAN", "program": "dft", "known_error": "These runs use the DFT code's usual PAW data, as the ground state did."}, "notes": ["Spin–orbit coupling is left out, which can move the gradients at and beside Bi. In our tests it moved some heavy elements' by next to nothing, and Bi's in Bi₂Se₃ by over half.", "The gradients are those of the magnetic state, whose order, uneven filling of the orbitals or slight distortion can give a site a gradient or an asymmetry that the structure's symmetry forbids. Where it makes a site's atoms differ, the largest is given. An NQR line leaves out the hyperfine field of that order, which would split it."], "caution": "Some of these results are doubtful; see the notes after them.", "structure": {"cell": {"a": 5.028, "b": 16.463, "c": 5.035}, "sites": [["La", "2a", 0, 0, 0], ["La", "4i", 0, 0.3421, 0], ["La", "4j", 0, 0.1636, 0.5], ["Bi", "2c", 0.5, 0, 0.5]], "relaxed_in": "r²SCAN", "starting_structure": "a calculated one from the Alexandria database"}, "values": {"sites": {"La1": {"Vzz_1e21_V_per_m2": 9.84, "asymmetry": 0.14, "isotope": "139La", "quadrupole_coupling_size_MHz": 49.0, "highest_NQR_line_MHz": 10.5}, "La2": {"Vzz_1e21_V_per_m2": 7.18, "asymmetry": 0.89, "isotope": "139La", "quadrupole_coupling_size_MHz": 35.8, "highest_NQR_line_MHz": 7.01}, "La3": {"Vzz_1e21_V_per_m2": -5.72, "asymmetry": 0.89, "isotope": "139La", "quadrupole_coupling_size_MHz": 28.5, "highest_NQR_line_MHz": 5.59}, "Bi": {"Vzz_1e21_V_per_m2": 12.2, "asymmetry": 0.21, "Vzz_axis": "along b", "isotope": "209Bi", "quadrupole_coupling_size_MHz": 124, "highest_NQR_line_MHz": 20.6}}}, "ground_state": {"method": "r²SCAN", "program": "dft", "energy_above_hull_meV_per_atom": null, "magnetic_order": "ferromagnetic"}, "notes_on_the_results": {"notes": ["The gradients are for atoms at rest. Vzz is the tensor's principal value of largest size. A coupling is the size of eQVzz/h, for the isotope's tabulated quadrupole moment Q (Stone, IAEA, INDC(NDS)-0833, 2021, and for Bi arXiv:2503.19488). A site's number counts its element's sites in the structure's order.", "At La1, La2 and La3, a coarser mesh of k-points may change the gradient by up to a quarter, or by 0.04 × 10²¹ V/m² where it is small.", "Where the asymmetry is near 1, Vzz's sign and axis say little.", "The remaining notes are on the crystal's structure and ground state.", "DFT often gives a metal weak moments that the real one lacks, so this one's may not be real.", "We don't give the energy above the hull, which is in doubt."]}, "run_times": {"this_property": ["r²SCAN single point with electric field gradients (6 atoms, 1,944 k-points, spin-polarised): 6.7 min on 16 vCPUs (Intel Xeon).", "r²SCAN single point with electric field gradients on a coarser k-mesh as a check (6 atoms, 972 k-points, spin-polarised): 4.8 min on 4 vCPUs (Intel Xeon).", "Together these used 2.1 vCPU-hours."]}}